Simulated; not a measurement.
{"formula": "InZrF5", "space_group": "P2_1/c", "property": "band gap", "method": {"name": "HSE06, without phonons or spin–orbit coupling, but for the values that name the coupling", "program": "dft", "known_error": "In our tests on ten ionic halides to which it gave 4 to 6 eV, HSE06 was 1.1 to 2.6 eV narrower than the measured band gap."}, "notes": ["HSE06's band edges were sought on its k-mesh, at points where the ground state's bands lie at or near their edges, and where its own levels pointed to a narrower gap. So a place that symmetry doesn't fix is usually taken from those bands, and is only rough.", "Coordinates of k are in the reciprocal axes of the conventional cell."], "structure": {"cell": {"a": 7.361, "b": 7.972, "c": 7.894, "beta": 113.61}, "sites": [["In", "4e", 0.0185, 0.0951, 0.3006], ["Zr", "4e", 0.4871, 0.663, 0.662], ["F", "4e", 0.195, 0.7104, 0.5963], ["F", "4e", 0.226, 0.2178, 0.6793], ["F", "4e", 0.324, 0.0086, 0.9395], ["F", "4e", 0.477, 0.7128, 0.929], ["F", "4e", 0.485, 0.5627, 0.2051]], "relaxed_in": "r²SCAN", "starting_structure": "a guess, made by putting other elements into another crystal's structure, and relaxing or resizing it with learned potentials"}, "values": {"band_gap_eV": 4.19, "gap_type": "indirect, but nearly direct", "valence_top_at": "near k = (0.42, 0.25, −0.08)", "conduction_bottom_at": "near k = (0.11, 0, −0.22)", "least_direct_gap_eV": 4.21, "least_direct_gap_at": "near k = (0, 0.17, 0)", "band_gap_with_spin_orbit_eV": 4.17}, "ground_state": {"method": "r²SCAN", "program": "dft", "energy_above_hull_meV_per_atom": 6, "band_gap_eV": 3.61, "magnetic_order": "none"}, "notes_on_the_results": {"notes": ["The gap with spin–orbit coupling is HSE06's, less the 0.02 eV that the coupling takes from the gap in r²SCAN on this structure."]}, "run_times": {"this_property": ["HSE06 single point with band energies (28 atoms, 20 k-points, bands at 10 k-points): 60 s on 16 vCPUs (AMD EPYC).", "r²SCAN+SOC single point with band energies (28 atoms, 3×3×3 k-mesh, with a search for the band edges over many further k-points): 29 s on 16 vCPUs (AMD EPYC).", "Together these used 24 vCPU-minutes.", "Of these, the runs added for a study of the band edges with spin–orbit coupling (methods run: r²SCAN+SOC) used 7.7 vCPU-minutes.", "A calculation may also rest on runs that weren't added for it."]}}